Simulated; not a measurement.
{"material": "Y(0001) on LiNbO₃(11−20) (lithium niobate structure)", "family": "metal films on ceramics with which they would react", "design": {"metal": "Y(0001)", "substrate": "LiNbO3(11-20)"}, "interface": "Y(0001) on LiNbO₃(11−20) (lithium niobate structure)", "metal_structure": "hcp", "model": "A clean film on a clean face, at 0 K. It is strained to a common cell with at least six of its atoms to a layer, and never to a smaller one or a multiple of that, even where the two lattices match, so it usually meets the face at many different sites. The work of adhesion is the work to part them, or twice the metal's surface energy if that is less. The contact angle follows from it by the Young–Dupré equation.", "method": "r²SCAN+rVV10 with PAW at 450 eV, in the DFT code. The learned potential PET-MAD searched for the face's reconstruction and the film's placing, and DFT relaxed the lowest that it found, with the ceramic's lower half held and the film's outer layers rigid. There is no dipole correction. Each material's crystal and surface energy, and an insulator's band edges, were calculated once beforehand, and aren't among this design's timed runs.", "check_against_measurements": {"summary": "This method failed its check. On 45 pairs that would react, changes in the work of adhesion were 1.3 J/m² from those of liquid drops, mostly read at second hand, where 0.45 was allowed and predicting none gives 0.94. Under half of the large changes had the right sign. The drops' works were divided by 0.78, for temperature. A real drop lies on the products of its reaction, while this film lies on the unreacted crystal. The angle was not scored, and the height and any barrier are unchecked.", "properties": {}}, "known_limit": "The work to part is the strained film's, while the metal's surface energy is the unstrained one. The contact angle, the cap on the work of adhesion and any interface energy therefore mix the two, and may be biased where the strain changes the film's area by over 5%, as it does in this cell. The size of that bias wasn't calculated.", "warnings": ["A barrier below about 1 eV may be no barrier at all, since r²SCAN's Fermi level stops near its own conduction edge, which lies up to 0.8 eV below HSE06's.", "There is no Hubbard U, and no spin unless the metal is a magnet, so electrons that pass to the oxide's cations are poorly described."], "caution": "Some of these results are doubtful; see the notes after them.", "work_of_adhesion_J_per_m2": 2.42, "work_to_part_J_per_m2": 2.45, "work_to_part_before_sides_relax_J_per_m2": 6.08, "work_to_part_by_PET_MAD_J_per_m2": 2.24, "given_back_as_sides_relax_J_per_m2": {"film": 0.21, "ceramic": 3.41}, "contact_angle_degrees": 0, "metal_surface_energy_J_per_m2": 1.21, "ceramic_surface_energy_mean_of_both_faces_J_per_m2": 1.41, "first_layer_above_highest_ceramic_atom_angstrom": 0.83, "first_layer_to_nearest_ceramic_atom": {"Y–O": {"least_angstrom": 2.12, "mean_angstrom": 2.21, "film_atoms": 10, "film_atoms_near_the_least": 10, "near_means_within_angstrom": 0.35}, "Y–Li": {"least_angstrom": 3.1, "mean_angstrom": 3.48, "film_atoms": 10, "film_atoms_near_the_least": 5, "near_means_within_angstrom": 0.35}, "Y–Nb": {"least_angstrom": 2.96, "mean_angstrom": 3.32, "film_atoms": 10, "film_atoms_near_the_least": 7, "near_means_within_angstrom": 0.35}}, "in_the_top_angstrom_of_a_cell_of_the_bare_face": "3 O, 2 Li and 2 Nb", "area_angstrom2": 122.6, "film_principal_strains": [0.0376, 0.0152], "angle_as_laid_between_film_shortest_in_plane_bond_and_face_shortest_repeat_degrees": 23.5, "k_mesh": [4, 2, 1], "electron_barrier_with_HSE06_edges_eV": 0.46, "ceramic_HSE06_gap_on_its_mesh_eV": 5.07, "barrier_range_over_the_middle_atoms_eV": 1.16, "barrier_definition": "The bulk's HSE06 conduction edge, lined up on the electrostatic potential at the slab's middle atoms, less the slab's r²SCAN+rVV10 Fermi level. The range is the span of those atoms' line-ups. That span is between single sites of a thin, relaxed slab, and isn't the mean's error. In 173 test designs the innermost atoms alone moved the mean by at most about 0.25 eV.", "bulk_HSE06_and_r2SCAN_edges_seconds_on_16_CPUs": 8, "crystals": ["LiNbO₃ is indexed in R3c, with a = 5.114 Å, c = 13.845 Å, as DFT relaxed it. It started from the Crystallography Open Database's entry 2101175, which PET-MAD relaxed first."], "structure_relaxed_by_PET_MAD": {"cell_angstrom": [[-7.495, 0.0, 0.0], [-1.545, -16.364, 0.0], [0.0, 0.0, 30.956]], "elements": ["O", "O", "O", "O", "O", "O", "O", "O", "O", "Li", "Li", "Li", "Li", "Li", "Li", "Nb", "Nb", "Nb", "Nb", "Nb", "Nb", "O", "O", "O", "O", "O", "O", "O", "O", "O", "O", "O", "O", "O", "O", "O", "O", "O", "O", "Li", "Li", "Li", "Li", "Li", "Li", "Nb", "Nb", "Nb", "Nb", "Nb", "Nb", "O", "O", "O", "O", "O", "O", "O", "O", "O", "O", "O", "O", "O", "O", "O", "O", "O", "O", "Li", "Li", "Li", "Li", "Li", "Li", "Nb", "Nb", "Nb", "Nb", "Nb", "Nb", "O", "O", "O", "O", "O", "O", "O", "O", "O", "O", "O", "O", "O", "O", "O", "O", "O", "O", "Li", "Li", "Li", "Li", "Li", "Li", "Nb", "Nb", "Nb", "Nb", "Nb", "Nb", "O", "O", "O", "O", "O", "O", "O", "O", "O", "Y", "Y", "Y", "Y", "Y", "Y", "Y", "Y", "Y", "Y", "Y", "Y", "Y", "Y", "Y", "Y", "Y", "Y", "Y", "Y", "Y", "Y", "Y", "Y", "Y", "Y", "Y", "Y", "Y", "Y", "Y", "Y", "Y", "Y", "Y", "Y", "Y", "Y", "Y", "Y"], "positions_angstrom": [[-5.663, -9.493, 5.5], [-5.148, -4.038, 5.5], [-6.178, -14.948, 5.5], [-2.151, -5.815, 5.59], [-1.636, -0.36, 5.59], [-2.666, -11.269, 5.59], [-7.847, -7.826, 5.725], [-7.332, -2.372, 5.725], [-8.362, -13.281, 5.725], [-8.387, -10.443, 6.167], [-7.872, -4.988, 6.167], [-8.902, -15.897, 6.167], [-4.532, -10.804, 6.216], [-4.017, -5.349, 6.216], [-5.048, -16.258, 6.216], [-2.118, -7.36, 6.498], [-1.603, -1.906, 6.498], [-2.633, -12.815, 6.498], [-6.047, -8.039, 6.416], [-5.532, -2.584, 6.416], [-6.562, -13.493, 6.416], [-4.104, -7.449, 6.51], [-3.589, -1.994, 6.51], [-4.62, -12.904, 6.51], [-6.34, -5.956, 7.259], [-5.825, -0.501, 7.259], [-6.856, -11.411, 7.259], [-1.911, -9.328, 7.388], [-1.396, -3.874, 7.388], [-2.426, -14.783, 7.388], [-1.617, -6.659, 8.132], [-1.102, -1.205, 8.132], [-2.132, -12.114, 8.132], [-6.449, -8.677, 8.112], [-5.934, -3.222, 8.112], [-6.964, -14.132, 8.112], [-4.396, -10.332, 8.302], [-3.88, -4.878, 8.302], [-4.911, -15.787, 8.302], [-4.627, -8.245, 9.195], [-4.112, -2.791, 9.195], [-5.142, -13.7, 9.195], [-8.176, -8.136, 9.07], [-7.661, -2.682, 9.07], [-8.691, -13.591, 9.07], [-6.409, -10.655, 8.887], [-5.894, -5.2, 8.887], [-6.924, -16.11, 8.887], [-2.608, -10.237, 8.903], [-2.092, -4.782, 8.903], [-3.123, -15.692, 8.903], [-8.118, -10.308, 9.646], [-7.602, -4.854, 9.646], [-8.633, -15.763, 9.646], [-2.762, -8.636, 9.888], [-2.247, -3.182, 9.888], [-3.277, -14.091, 9.888], [-5.348, -6.616, 9.973], [-4.833, -1.161, 9.973], [-5.863, -12.07, 9.973], [-5.632, -9.326, 10.606], [-5.055, -3.909, 10.577], [-6.087, -14.806, 10.619], [-2.523, -5.839, 10.665], [-1.888, -0.404, 10.686], [-2.93, -11.32, 10.685], [-7.961, -7.605, 11.035], [-7.283, -2.221, 11.045], [-8.346, -13.119, 11.074], [-8.638, -10.694, 11.483], [-8.069, -5.279, 11.566], [-9.06, -16.148, 11.5], [-4.733, -10.937, 11.301], [-4.316, -5.498, 11.337], [-3.714, -0.104, 11.266], [-2.445, -7.565, 11.553], [-1.704, -2.138, 11.48], [-2.812, -13.07, 11.547], [-6.125, -7.775, 11.528], [-5.42, -2.443, 11.636], [-6.5, -13.28, 11.582], [-4.268, -7.392, 12.249], [-3.545, -2.01, 12.165], [-4.635, -12.836, 12.217], [-6.449, -5.905, 12.553], [-5.772, -0.49, 12.559], [-6.946, -11.391, 12.586], [-2.227, -9.159, 12.681], [-1.375, -3.751, 12.764], [-2.476, -14.628, 12.734], [-1.931, -6.474, 13.29], [-1.104, -1.152, 13.242], [-2.229, -12.021, 13.334], [-6.521, -8.591, 13.245], [-5.768, -3.28, 13.311], [-6.691, -14.078, 13.385], [-4.663, -10.244, 14.233], [-3.975, -4.982, 15.177], [-4.814, -16.07, 14.089], [-4.711, -8.135, 14.005], [-2.909, -1.67, 13.903], [-4.688, -13.805, 13.902], [-8.341, -8.011, 13.754], [-7.52, -2.701, 13.673], [-8.583, -13.583, 13.81], [-6.627, -10.374, 14.065], [-5.788, -5.195, 14.15], [-6.768, -15.978, 14.069], [-2.68, -10.426, 14.208], [-2.266, -4.808, 14.144], [-2.744, -15.911, 14.318], [-8.352, -9.647, 14.723], [-6.609, -3.964, 15.769], [-8.414, -15.257, 14.962], [-3.125, -8.708, 15.786], [-2.583, -2.888, 15.264], [-3.535, -14.331, 15.462], [-5.579, -6.91, 15.372], [-4.986, -0.787, 15.763], [-6.6, -10.984, 15.98], [-14.707, -6.056, 16.575], [-11.096, -6.742, 16.58], [-8.68, -9.752, 16.871], [-12.186, -9.998, 16.73], [-10.412, -12.928, 16.951], [-8.242, -16.224, 16.974], [-14.222, -12.794, 17.198], [-12.156, -16.003, 16.622], [-10.005, -19.252, 16.646], [-13.677, -19.363, 16.299], [-8.758, -5.263, 19.704], [-12.47, -5.25, 19.724], [-10.522, -8.515, 19.875], [-14.196, -8.485, 19.677], [-12.255, -11.805, 19.835], [-10.294, -15.102, 19.824], [-8.548, -11.804, 19.872], [-14.026, -15.094, 19.821], [-12.146, -18.369, 19.704], [-8.366, -18.4, 19.826], [-14.285, -6.36, 22.614], [-10.538, -6.36, 22.614], [-8.598, -9.633, 22.614], [-12.346, -9.633, 22.614], [-10.406, -12.906, 22.614], [-8.467, -16.178, 22.614], [-14.154, -12.906, 22.614], [-12.214, -16.178, 22.614], [-10.275, -19.451, 22.614], [-14.022, -19.451, 22.614], [-8.686, -5.269, 25.456], [-12.433, -5.269, 25.456], [-10.494, -8.542, 25.456], [-14.241, -8.542, 25.456], [-12.302, -11.815, 25.456], [-10.362, -15.088, 25.456], [-8.554, -11.815, 25.456], [-14.11, -15.088, 25.456], [-12.17, -18.36, 25.456], [-8.423, -18.36, 25.456]]}, "structure_relaxed_by_DFT": {"cell_angstrom": [[-7.495, 0.0, 0.0], [-1.545, -16.364, 0.0], [0.0, 0.0, 30.956]], "elements": ["O", "O", "O", "O", "O", "O", "O", "O", "O", "Li", "Li", "Li", "Li", "Li", "Li", "Nb", "Nb", "Nb", "Nb", "Nb", "Nb", "O", "O", "O", "O", "O", "O", "O", "O", "O", "O", "O", "O", "O", "O", "O", "O", "O", "O", "Li", "Li", "Li", "Li", "Li", "Li", "Nb", "Nb", "Nb", "Nb", "Nb", "Nb", "O", "O", "O", "O", "O", "O", "O", "O", "O", "O", "O", "O", "O", "O", "O", "O", "O", "O", "Li", "Li", "Li", "Li", "Li", "Li", "Nb", "Nb", "Nb", "Nb", "Nb", "Nb", "O", "O", "O", "O", "O", "O", "O", "O", "O", "O", "O", "O", "O", "O", "O", "O", "O", "O", "Li", "Li", "Li", "Li", "Li", "Li", "Nb", "Nb", "Nb", "Nb", "Nb", "Nb", "O", "O", "O", "O", "O", "O", "O", "O", "O", "Y", "Y", "Y", "Y", "Y", "Y", "Y", "Y", "Y", "Y", "Y", "Y", "Y", "Y", "Y", "Y", "Y", "Y", "Y", "Y", "Y", "Y", "Y", "Y", "Y", "Y", "Y", "Y", "Y", "Y", "Y", "Y", "Y", "Y", "Y", "Y", "Y", "Y", "Y", "Y"], "positions_angstrom": [[-5.663, -9.493, 5.5], [-5.148, -4.038, 5.5], [-6.178, -14.948, 5.5], [-2.151, -5.815, 5.59], [-1.636, -0.36, 5.59], [-2.666, -11.269, 5.59], [-7.847, -7.826, 5.725], [-7.332, -2.372, 5.725], [-8.362, -13.281, 5.725], [-8.387, -10.443, 6.167], [-7.872, -4.988, 6.167], [-8.902, -15.897, 6.167], [-4.532, -10.804, 6.216], [-4.017, -5.349, 6.216], [-5.048, -16.258, 6.216], [-2.118, -7.36, 6.498], [-1.603, -1.906, 6.498], [-2.633, -12.815, 6.498], [-6.047, -8.039, 6.416], [-5.532, -2.584, 6.416], [-6.562, -13.493, 6.416], [-4.104, -7.449, 6.51], [-3.589, -1.994, 6.51], [-4.62, -12.904, 6.51], [-6.34, -5.956, 7.259], [-5.825, -0.501, 7.259], [-6.856, -11.411, 7.259], [-1.911, -9.328, 7.388], [-1.396, -3.874, 7.388], [-2.426, -14.783, 7.388], [-1.617, -6.659, 8.132], [-1.102, -1.205, 8.132], [-2.132, -12.114, 8.132], [-6.449, -8.677, 8.112], [-5.934, -3.222, 8.112], [-6.964, -14.132, 8.112], [-4.396, -10.332, 8.302], [-3.88, -4.878, 8.302], [-4.911, -15.787, 8.302], [-4.627, -8.245, 9.195], [-4.112, -2.791, 9.195], [-5.142, -13.7, 9.195], [-8.176, -8.136, 9.07], [-7.661, -2.682, 9.07], [-8.691, -13.591, 9.07], [-6.409, -10.655, 8.887], [-5.894, -5.2, 8.887], [-6.924, -16.11, 8.887], [-2.608, -10.237, 8.903], [-2.092, -4.782, 8.903], [-3.123, -15.692, 8.903], [-8.118, -10.308, 9.646], [-7.602, -4.854, 9.646], [-8.633, -15.763, 9.646], [-2.762, -8.636, 9.888], [-2.247, -3.182, 9.888], [-3.277, -14.091, 9.888], [-5.348, -6.616, 9.973], [-4.833, -1.161, 9.973], [-5.863, -12.07, 9.973], [-5.635, -9.328, 10.586], [-5.089, -3.911, 10.564], [-6.101, -14.811, 10.602], [-2.512, -5.82, 10.641], [-1.908, -0.405, 10.626], [-2.935, -11.304, 10.661], [-7.968, -7.617, 11.016], [-7.268, -2.174, 11.009], [-8.357, -13.102, 11.039], [-8.638, -10.756, 11.464], [-8.076, -5.269, 11.544], [-9.002, -16.261, 11.508], [-4.724, -10.937, 11.271], [-4.295, -5.478, 11.333], [-3.716, -0.091, 11.3], [-2.421, -7.558, 11.554], [-1.703, -2.135, 11.487], [-2.818, -13.094, 11.534], [-6.116, -7.768, 11.526], [-5.435, -2.454, 11.679], [-6.512, -13.28, 11.581], [-4.284, -7.341, 12.239], [-3.551, -2.024, 12.166], [-4.651, -12.828, 12.21], [-6.49, -5.906, 12.517], [-5.767, -0.519, 12.601], [-6.936, -11.364, 12.512], [-2.29, -9.122, 12.73], [-1.328, -3.756, 12.71], [-2.536, -14.566, 12.786], [-1.944, -6.464, 13.265], [-1.126, -1.109, 13.15], [-2.215, -11.984, 13.289], [-6.536, -8.593, 13.227], [-5.75, -3.317, 13.327], [-6.763, -14.049, 13.35], [-4.658, -10.192, 14.252], [-3.962, -5.035, 15.098], [-4.806, -16.01, 13.99], [-4.689, -8.17, 13.941], [-3.007, -1.638, 13.928], [-4.519, -13.914, 13.847], [-8.352, -7.97, 13.833], [-7.502, -2.574, 13.683], [-8.656, -13.578, 13.85], [-6.604, -10.383, 14.009], [-5.802, -5.3, 14.154], [-6.744, -15.908, 14.102], [-2.673, -10.432, 14.19], [-2.23, -4.759, 14.099], [-2.727, -15.956, 14.334], [-8.317, -9.717, 14.708], [-6.518, -4.201, 15.752], [-8.425, -15.244, 14.991], [-3.029, -8.825, 15.878], [-2.546, -2.968, 15.188], [-3.545, -14.395, 15.524], [-5.427, -7.005, 15.304], [-4.951, -0.982, 15.585], [-6.55, -11.172, 15.855], [-14.503, -6.329, 16.658], [-10.911, -6.787, 16.49], [-8.601, -9.935, 16.856], [-12.231, -10.032, 16.703], [-10.381, -13.03, 16.999], [-8.165, -16.439, 16.898], [-14.156, -13.007, 17.021], [-12.165, -16.091, 16.57], [-9.922, -19.489, 16.602], [-13.634, -19.467, 16.236], [-8.746, -5.397, 19.618], [-12.407, -5.353, 19.668], [-10.44, -8.654, 19.793], [-14.128, -8.577, 19.634], [-12.212, -11.899, 19.755], [-10.235, -15.257, 19.783], [-8.462, -11.934, 19.803], [-13.934, -15.204, 19.732], [-12.067, -18.465, 19.659], [-8.28, -18.558, 19.743], [-14.234, -6.48, 22.537], [-10.486, -6.48, 22.537], [-8.547, -9.753, 22.537], [-12.294, -9.753, 22.537], [-10.355, -13.026, 22.537], [-8.415, -16.298, 22.537], [-14.102, -13.026, 22.537], [-12.163, -16.298, 22.537], [-10.223, -19.571, 22.537], [-13.971, -19.571, 22.537], [-8.634, -5.389, 25.38], [-12.382, -5.389, 25.38], [-10.442, -8.662, 25.38], [-14.19, -8.662, 25.38], [-12.25, -11.935, 25.38], [-10.311, -15.208, 25.38], [-8.503, -11.935, 25.38], [-14.058, -15.208, 25.38], [-12.119, -18.48, 25.38], [-8.372, -18.48, 25.38]]}, "work_of_adhesion_is_capped": "The calculated work to part is larger than the metal's own work of cohesion, so the work of adhesion is the latter. The work to part is the interface's, and a margin of under about 0.1 J/m² doesn't settle which would break first.", "notes_on_the_results": {"warnings": ["This interface has reacted: the film has pulled 1 O out of place, breaking each one's shortest bond to the ceramic. So these works are not those of an intact interface.", "The ceramic's top, from which the height is taken, is at its highest O, and 0.82 Å above the bare face's. Of the atoms in its outer 1 Å, 10 of 11 O have risen by 0.19 to 1.04 Å, 2 of 6 Nb have risen by 0.16 to 0.31 Å, 1 of 6 Nb has sunk by 0.13 Å and 6 of 6 Li have sunk by 0.41 to 0.71 Å. The rest have kept their heights within 0.1 Å.", "By PET-MAD's energies of known phases, these two would react, by 0.78 eV an atom. This is their contact before any new phase has grown."]}, "run_times": ["search of a film's placings with PET-MAD (160 atoms): 447 s on 16 vCPUs (AMD EPYC).", "r²SCAN+rVV10 relaxation of a slab, 6 runs (40 to 160 atoms): 36 to 4,381 s each on 16 vCPUs (Intel Xeon).", "r²SCAN+rVV10 levels of a slab (160 atoms): 477 s on 16 vCPUs (Intel Xeon)."]}